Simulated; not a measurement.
{"formula": "MgIr2Ga3", "space_group": "Cmmm", "property": "relaxed structure and formation energy", "method": {"name": "r²SCAN", "program": "our DFT code", "known_error": "On alloys and other crystals with few anions or none in our tests, it missed measured formation enthalpies by 0.05 eV per atom and volumes by 1.5% on average. Its competing phases and elements may have used any of our builds. Put on one zero, their energies agreed within 0.13 meV per atom in nine of ten, but about one magnetic run in fifty ended in another state."}, "notes": ["The values with spin–orbit coupling rest on a further run, with no atom moved. All the others leave it out. In our tests on six compounds, our DFT code and VASP differed by 0.01 eV per atom on average in the coupling's effect on the formation energy.", "The hull is built from a list of measured and predicted phases of these elements, in the same method. Most of those were relaxed by a learned potential and then loosely by DFT, which in a few left the potential's cell as it was.", "In our tests the cohesive energies of 22 transition metals missed by 0.4 eV per atom on average, and a compound carries its elements' errors in proportion.", "The states at the Fermi level are averaged over about 0.1 eV.", "A label such as Ga1 counts that element's sites, in the structure's order.", "The formation energy is relative to hcp Mg, fcc Ir and α-Ga.", "Our list of phases has no other structure of this formula, so none was compared."], "values": {"formation_energy_eV_per_atom": -0.463, "energy_above_hull_meV_per_atom": 75, "cohesive_energy_eV_per_atom": 4.54, "band_gap_eV": 0.0, "states_at_fermi_level_per_eV_per_atom": 0.26, "unenhanced_sommerfeld_coefficient_mJ_per_K2_per_mol_of_atoms": 0.61, "density_g_per_cm3": 9.63, "volume_Å3_per_atom": 17.76, "magnetic_order": "none", "formation_energy_with_spin_orbit_eV_per_atom": -0.444, "band_gap_with_spin_orbit_eV": 0.0, "states_at_fermi_level_with_spin_orbit_per_eV_per_atom": 0.27, "dimensions_of_bonding": 3, "is_polar": false, "nearest_neighbours_Å": {"Ir–Ga": 2.53, "Mg–Ir": 2.75}, "neighbours": {"Mg": "4 Ir at 2.75 Å, 2 Mg at 2.83 Å and 4 Ga at 3.07 Å", "Ir": "6 Ga (2 at 2.53 and 4 at 2.54 Å), 2 Mg at 2.75 Å and 2 Ir at 2.83 Å", "Ga1": "4 Ir at 2.53 Å and 6 Ga (2 at 2.83 and 4 at 3.07 Å)", "Ga2": "4 Ir at 2.54 Å, 4 Ga (2 at 2.83 and 2 at 3.07 Å) and 2 Mg at 3.07 Å"}, "lowest_mixture_of_other_formulas": [{"formula": "MgIrGa2", "space_group": "P2_1/c", "share_of_atoms": 0.556, "formation_energy_eV_per_atom": -0.549, "structure_is_by_analogy": true}, {"formula": "Ir3Ga5", "space_group": "P-4n2", "share_of_atoms": 0.222, "formation_energy_eV_per_atom": -0.517, "structure_is_from": "the Materials Project"}, {"formula": "MgIr4Ga3", "space_group": "R-3m", "share_of_atoms": 0.222, "formation_energy_eV_per_atom": -0.534, "structure_is_by_analogy": true}], "energy_above_that_mixture_meV_per_atom": 75}, "structure": {"cell": {"a": 8.436, "b": 8.927, "c": 2.831}, "sites": [["Mg", "2a", 0, 0, 0], ["Ir", "4j", 0, 0.2647, 0.5], ["Ga", "2b", 0.5, 0, 0], ["Ga", "4e", 0.25, 0.25, 0]], "relaxed_in": "r²SCAN", "before_relaxation": {"source": "a calculated one from the Alexandria database", "space_group": "Cmcm", "cell": {"a": 9.02, "b": 8.526, "c": 5.71}, "sites": [["Mg", "4c", 0, 0.0049, 0.25], ["Ir", "8e", 0.2643, 0, 0], ["Ga", "4c", 0, 0.4966, 0.25], ["Ga", "8g", 0.2463, 0.7504, 0.25]]}}, "notes_on_the_results": {"notes": ["DFT reaches this structure both by itself and after a learned potential has taken the relaxation's first steps. No distortion of lower symmetry was looked for, except any that an order of spins or orbitals brings, so the crystal may be unstable against one.", "The crystal's relaxation began in space group Cmcm with 12 atoms in the primitive cell, and ended within 0.03 Å of the higher symmetry of space group Cmmm.", "No lower state came from starting with parallel spins."]}, "run_times": {"relaxation_and_ground_state": ["The learned potential PET-MAD, first guess at the structure, which DFT may not use (12 atoms): 14 s on 4 vCPUs (AMD EPYC).", "Our DFT code, r²SCAN single point, 10 runs: from 10 s (6 atoms, 80 k-points, spin-polarised) to 31 s (12 atoms, 180 k-points, spin-polarised, light settings) on 4 vCPUs (Intel Xeon), summing to 3.1 min.", "Our DFT code, r²SCAN relaxation, 5 runs: from 12 s (12 atoms, 105 k-points, 5 steps) to 30 s (12 atoms, 448 k-points, 4 steps) on 16 vCPUs (Intel Xeon), summing to 97 s.", "Our DFT code, r²SCAN relaxation (6 atoms, 350 k-points, 4 steps): 19 s on 4 vCPUs (Intel Xeon).", "Our DFT code, r²SCAN single point with band energies (6 atoms, 400 k-points, bands at 347 k-points): 12 s on 16 vCPUs (Intel Xeon).", "Our DFT code, r²SCAN single point with density of states (6 atoms, 216 k-points, 1,728-point k-mesh for the density of states): 18 s on 4 vCPUs (Intel Xeon).", "Our DFT code, r²SCAN+SOC single point with density of states (6 atoms, 216 k-points, 1,728-point k-mesh for the density of states): 20 s on 16 vCPUs (Intel Xeon).", "Together these used 50 vCPU-minutes."]}}